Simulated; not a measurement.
{"title": "Dissociative adsorption, on bare rutile SnO₂(110): MoO₂Cl₂ dissociates at its bond to Cl", "sort": "dissociative adsorption", "process": "Steps of this sort occur in chemical vapour and atomic layer deposition. These molecules and this surface are one of many combinations that were calculated for comparison, and need not be a working process.", "equation": "MoO₂Cl₂ → MoO₂Cl* + Cl*", "notation": "A star marks what is bound to the surface.", "surface": "bare rutile SnO₂(110)", "molecules": ["MoO₂Cl₂, dichlorodioxomolybdenum"], "series": [{"series": "on several surfaces: MoO₂Cl₂ dissociates at its bond to Cl", "what_changes": "the surface", "here": "bare rutile SnO₂(110)"}], "method": {"slab": "The slab was cut from the bulk crystal, with 4 trilayers, of which the lowest 2 are held. Its back is bare and relaxed. The cell has r²SCAN+rVV10's own lattice constants. Binding on this face changes with the number of layers. On the bare slab, split water is bound about 0.1 eV (6%) more weakly than with five or six. For this record DFT relaxed all but the 72 held atoms of the slab's 144 (Sn₄₈O₉₆), in a periodic cell of 11.71 by 11.71 Å at 70° (1.29 nm²) that is 30 Å high.", "dft": "Plane-wave PAW DFT in our DFT code, with a cutoff of 540 eV (around which the plane waves fade out), the Γ point alone, Gaussian smearing of 0.01 eV and a dipole correction. Each gas is one molecule in a box, at the same cutoff. Structures were converged on r²SCAN+rVV10's own forces, to 0.03 eV/Å unless a doubt says otherwise, by our optimiser, in which a learned potential only chooses the next point. Each energy is then a single point with a search for lower electronic states, magnetic ones included. The values in HSE06-D3(BJ), rev-vdW-DF2, RPBE and ωB97M-V are such single points on r²SCAN+rVV10's structures, and not those methods' own minima or saddles. RPBE has no dispersion term, so can put a state that dispersion binds, as it does a large adsorbed molecule, far too high.", "search": "Paths were searched with the potential PET-MAD (PET-MAD-S 1.6, learned from r²SCAN without spin), with D3(BJ) added. From 4 choices of reacting atoms it relaxed 220 poses with the bonds half made, tried to climb from 24 of them to saddles, and drove the bonds from 20 other starts, and found 22 paths, repeats included. The choices were of these sorts: with the molecule's Mo brought to an O atom bonded to two Sn, and its Cl to a Sn atom bonded to five O; with the molecule's Mo brought to an O atom bonded to three Sn, and its Cl to a Sn atom bonded to five O, across the bond between those. A second learned potential made 79 further searches for saddles and relaxed 200 poses of the adsorbed gas. One of the lowest paths was then tried in DFT. A lower path, or another reaction altogether, may exist. Any barrier between the gas and the path's start wasn't searched for in DFT.", "zero_point_terms": "They are harmonic, from the vibrations of 14 atoms at and around the reacting bonds, with all the others held. Each is for r²SCAN+rVV10's own states, and needn't suit a method whose value is between others."}, "known_errors": ["This sort of step missed our check against measurements. Against 2 measured activation energies of water's and methanol's sticking on Si(001), with zero-point terms added, r²SCAN+rVV10 was off by 0.45 eV on average (123% of their mean size), and too low in each. On the same structures the error was 0.27 eV (74%) in HSE06-D3(BJ), 0.33 eV (92%) in rev-vdW-DF2, 0.15 eV (40%) in RPBE. An apparent activation energy of sticking is only a rough measure of the saddle's energy from the gas. No precursor was checked.", "In 97 random steps of this kind, searched with one potential, a second search with twice the tries found a path more than 0.1 eV lower, or one with no barrier, in 16, where barriers averaged 0.9 eV. Three slower ones hadn't ended, and neither search can find a mechanism that wasn't among its routes.", "On our structures, mostly of non-metals, VASP's single points repeated 133 of r²SCAN+rVV10's barriers to 0.008 eV on average (1% of their mean size), and 159 reaction energies to 0.012 eV (1%). A finer k-mesh moved such values by under 0.01 eV on average (under 1%), and by 0.17 eV at most.", "Energies are electronic ones, extrapolated to no smearing, with no zero-point, thermal or entropy terms and no spin–orbit coupling. They hold for this slab and coverage, and the slab's size wasn't varied for this case."], "reacting_bonds": {"site_and_mechanism": "with the molecule's Mo brought to an O atom bonded to two Sn, and its Cl to a Sn atom bonded to five O", "bonds_to_form": ["Mo145–O143", "Cl149–Sn116"], "bonds_to_break": ["Mo145–Cl149"]}, "outcome": "No barrier was found along this path. DFT followed it downhill to the reacted state. It starts 0.38 eV below the reactants apart, with the gas's nearest atom 3.5 Å from one of the surface's. The gas can also stay whole, as the adsorbed complex, and the barrier from that is unknown.", "values": [{"quantity": "barrier from the path's start to its end", "definition": "No saddle was found, in r²SCAN+rVV10. The other methods didn't test that.", "eV": {"r²SCAN+rVV10": 0.0}}, {"quantity": "adsorption energy", "definition": "The energy of the adsorbed complex less that of the reactants apart. It's negative where the gas binds, before it reacts. Only places near the reacting sites were searched.", "eV": {"r²SCAN+rVV10": -2.04, "HSE06-D3(BJ)": -2.13, "rev-vdW-DF2": -1.62, "RPBE": -0.48, "ωB97M-V": -2.02}, "agreement": "The slab's 4 methods with dispersion agree on the sign, and span 0.51 eV, or 25% of r²SCAN+rVV10's value. RPBE, without dispersion, has the same sign as r²SCAN+rVV10.", "zero_point_term_to_add_eV": {"r²SCAN+rVV10": 0.04}}, {"quantity": "reaction energy", "definition": "The energy of the path's end less that of the reactants apart. It's negative where the step releases energy. The product is the minimum in which this path ends, and may not be the lowest.", "eV": {"r²SCAN+rVV10": -2.43, "HSE06-D3(BJ)": -2.67, "rev-vdW-DF2": -1.94, "RPBE": -0.77, "ωB97M-V": -2.63}, "agreement": "The slab's 4 methods with dispersion agree on the sign, and span 0.73 eV, or 30% of r²SCAN+rVV10's value. RPBE, without dispersion, has the same sign as r²SCAN+rVV10.", "zero_point_term_to_add_eV": {"r²SCAN+rVV10": 0.03}}, {"quantity": "reaction energy to the lowest product found", "definition": "The same equation's energy, to the lowest product of a separate search over sites and conformers, which a learned potential proposed and DFT relaxed. No path to that product was calculated. This case's series take this value. Its route or site, before it relaxed: with the molecule's Mo brought to an O atom bonded to two Sn, and its Cl to a Sn atom bonded to five O. In it Sn116 is bonded to O133, O134, O127, O128, O104 and Cl148; O143 is bonded to Mo145, Sn125 and Sn124; Mo145 is bonded to O146, O147, O143, O144, O137 and Cl149; Cl148 is bonded to Sn116.", "eV": {"r²SCAN+rVV10": -3.4, "HSE06-D3(BJ)": -3.41, "rev-vdW-DF2": -2.68, "RPBE": -0.92, "ωB97M-V": -3.53}, "agreement": "The slab's 4 methods with dispersion agree on the sign, and span 0.85 eV, or 25% of r²SCAN+rVV10's value. RPBE, without dispersion, has the same sign as r²SCAN+rVV10."}], "states": {"about": "All of these are r²SCAN+rVV10's, unless a key names another method. An atom's number is its place in the cell, and a bonded neighbour is any atom within about 1.3 times the sum of the covalent radii, which at a saddle can be a mere contact. Energies count from the surface before the step, with any arriving gas far away. A slab's gap and edges are those of the whole thin slab at its k-points, surface states and underside included, so they aren't the material's own. Where a molecule has no bound empty level, its LUMO is a state of its box. The dipole is the whole cell's, and is positive where its positive end is on top.", "in_order": [{"state": "the surface before the step", "is": "a minimum", "bonded_neighbours_Å": {"Sn116": "O104 1.98, O127 2.05, O128 2.05, O134 2.05, O133 2.05", "O143": "Sn124 1.98, Sn125 1.98"}, "bader_charges_e": {"Sn116": 2.53, "O143": -1.22}, "gap_eV": {"r²SCAN+rVV10": 1.44, "HSE06-D3(BJ)": 2.43}, "band_edges_from_the_vacuum_eV": {"r²SCAN+rVV10": {"highest_filled": -7.84, "lowest_empty": -6.4}, "HSE06-D3(BJ)": {"highest_filled": -8.65, "lowest_empty": -6.22}}, "dipole_e_Å": -0.02}, {"state": "the arriving gas", "is": "a molecule of MoO₂Cl₂", "lengths_Å": {"Mo145–Cl149": 2.25}, "bonded_neighbours_Å": {"Mo145": "O146 1.68, O147 1.68, Cl149 2.25, Cl148 2.25", "Cl149": "Mo145 2.25"}, "bader_charges_e": {"Mo145": 2.46, "Cl149": -0.48}, "homo_lumo_gap_eV": {"r²SCAN+rVV10": 4.18, "HSE06-D3(BJ)": 5.28}}, {"state": "the adsorbed complex", "is": "a minimum off the path, the lowest that was found with the gas whole, which may lie at another site", "energy_eV": -2.04, "lengths_Å": {"Mo145–Cl149": 2.32, "O146–Sn117": 2.06, "Mo145–O144": 2.05}, "bonded_neighbours_Å": {"Sn117": "O146 2.06, O134 2.07, O135 2.07, O105 2.07, O128 2.08, O129 2.08", "O144": "Mo145 2.05, Sn126 2.09, Sn125 2.10", "Mo145": "O147 1.66, O146 1.81, O144 2.05, Cl148 2.27, Cl149 2.32", "O146": "Mo145 1.81, Sn117 2.06", "Cl149": "Mo145 2.32"}, "bader_charges_e": {"Sn117": 2.62, "O144": -1.25, "Mo145": 2.59, "O146": -1.05, "Cl149": -0.5, "sum over the atoms from the gas": -0.1}, "gap_eV": {"r²SCAN+rVV10": 1.44, "HSE06-D3(BJ)": 2.26}, "dipole_e_Å": -0.21, "other_bonds_since_the_reactants": "Sn117–O146 and O144–Mo145 formed"}, {"state": "the path's start", "is": "no minimum, but the point from which DFT's free relaxation began, as the potential's search placed it", "energy_eV": -0.38, "lengths_Å": {"Mo145–O143": 3.7, "Cl149–Sn116": 4.22, "Mo145–Cl149": 2.27}}, {"state": "the path's end", "is": "a minimum", "energy_eV": -2.43, "lengths_Å": {"Mo145–O143": 1.88, "Cl149–Sn116": 2.36, "Mo145–Cl149": 4.21}, "bonded_neighbours_Å": {"Sn116": "O134 2.07, O133 2.07, O127 2.10, O128 2.10, O104 2.11, Cl149 2.36", "O143": "Mo145 1.88, Sn124 2.19, Sn125 2.19", "Mo145": "O146 1.67, O147 1.67, O143 1.88, Cl148 2.34", "Cl149": "Sn116 2.36"}, "bader_charges_e": {"Sn116": 2.52, "O143": -1.2, "Mo145": 2.56, "Cl149": -0.59, "sum over the atoms from the gas": -0.03}, "gap_eV": {"r²SCAN+rVV10": 1.44, "HSE06-D3(BJ)": 2.39}, "dipole_e_Å": -0.09, "other_bonds_since_the_reactants": "Sn119–Cl148 formed"}]}, "structures": {"about": "Positions in Å of the reacting groups and the atoms that hold them, with the vacuum along +z. The slab is periodic in its plane, so two bonded atoms may be printed a cell apart. The minima and saddles are r²SCAN+rVV10's.", "the path's start": "O104 12.40 4.58 15.34; Sn116 12.40 4.59 17.33; Sn119 8.56 10.09 17.32; Sn124 9.17 6.42 17.73; Sn125 11.79 8.25 17.73; O127 10.38 4.69 17.61; O128 13.00 6.53 17.60; O133 11.81 2.65 17.60; O134 14.43 4.48 17.61; O143 10.48 7.34 18.91; Mo145 10.96 7.07 22.57; O146 11.23 6.83 24.20; O147 11.50 8.62 22.24; Cl148 8.74 6.94 22.21; Cl149 12.17 5.52 21.43", "the path's end": "O104 12.41 4.58 15.43; Sn116 12.41 4.58 17.54; Sn119 8.54 10.10 17.38; Sn124 9.10 6.35 17.54; Sn125 11.88 8.30 17.54; O127 10.31 4.71 17.45; O128 13.00 6.59 17.45; O133 11.77 2.61 17.51; O134 14.48 4.50 17.51; O143 10.43 7.41 18.91; Mo145 9.92 8.11 20.58; O146 9.03 7.00 21.46; O147 11.25 8.51 21.51; Cl148 8.63 10.01 20.18; Cl149 12.31 4.71 19.90"}, "run_times": ["search for the step's paths with the learned potential PET-MAD and D3(BJ) (149 atoms): 3,775 s on 16 vCPUs (Intel Xeon).", "first guesses at the step's saddles with the learned potential PET-MAD and D3(BJ) (149 atoms): 336 s on 16 vCPUs (AMD EPYC).", "searches for saddles and their ends with a learned potential, and not DFT, 2 runs (149 atoms): 10 to 393 s each on one shared H100.", "relaxations with a learned potential, and not DFT, 2 runs (149 atoms): 37 to 40 s each on one shared H100.", "checks of the proposed structures with the learned potential PET-MAD and D3(BJ), 2 runs (149 atoms): 27 to 71 s each on 8 vCPUs (Intel Xeon).", "r²SCAN+rVV10 relaxation in our DFT code, with the learned potential PET-MAD choosing the steps, 5 runs (144 to 149 atoms): 54 to 341 s each on 16 vCPUs (AMD EPYC, Intel Xeon).", "r²SCAN+rVV10 single point in our DFT code, with a search for lower electronic states, 7 runs (144 to 149 atoms): 78 to 479 s each on 16 vCPUs (AMD EPYC, Intel Xeon).", "r²SCAN+rVV10 relaxation of a molecule in our DFT code, with the learned potential PET-MAD choosing the steps (5 atoms): 17 s on 8 vCPUs (AMD EPYC).", "r²SCAN+rVV10 single point of a molecule in our DFT code, with a search for lower electronic states (5 atoms): 25 s on 8 vCPUs (AMD EPYC).", "r²SCAN+rVV10 search for saddles and their ends in our DFT code, with the learned potential PET-MAD choosing the steps (149 atoms): 291 s on 16 vCPUs (AMD EPYC).", "search for the lowest product with the learned potential PET-MAD and D3(BJ) (149 atoms): 649 s on 16 vCPUs (AMD EPYC).", "rev-vdW-DF2 single point in our DFT code, with a search for lower electronic states, 2 runs (144 to 149 atoms): 65 to 154 s each on 16 vCPUs (AMD EPYC, AMD EPYC 9755).", "RPBE single point in our DFT code, with a search for lower electronic states, 2 runs (144 to 149 atoms): 36 to 134 s each on 16 vCPUs (AMD EPYC, Intel Xeon).", "HSE06-D3(BJ) single point in our DFT code, with a search for lower electronic states (149 atoms): 1,380 s on 16 vCPUs (Intel Xeon).", "ωB97M-V single point in our DFT code, with a search for lower electronic states, 2 runs (144 to 149 atoms): 1,809 to 2,007 s each on 16 vCPUs (AMD EPYC, AMD EPYC 9755).", "rev-vdW-DF2 single point of a molecule in our DFT code, with a search for lower electronic states (5 atoms): 18 s on 8 vCPUs (AMD EPYC).", "RPBE single point of a molecule in our DFT code, with a search for lower electronic states (5 atoms): 9 s on 8 vCPUs (AMD EPYC).", "HSE06-D3(BJ) single point of a molecule in our DFT code, with a search for lower electronic states (5 atoms): 19 s on 8 vCPUs (AMD EPYC).", "ωB97M-V single point of a molecule in our DFT code, with a search for lower electronic states (5 atoms): 39 s on 8 vCPUs (AMD EPYC).", "HSE06-D3(BJ) single point in our DFT code, with a search for lower electronic states (144 atoms): 14 s on one H200.", "rev-vdW-DF2 single points on 2 structures in our DFT code, with a search for lower electronic states (149 atoms): 229 s on 16 vCPUs (Intel Xeon).", "RPBE single points on 2 structures in our DFT code, with a search for lower electronic states (149 atoms): 99 s on 16 vCPUs (AMD EPYC).", "HSE06-D3(BJ) single points on 2 structures in our DFT code, with a search for lower electronic states (149 atoms): 1,263 s on 16 vCPUs (AMD EPYC 9755).", "ωB97M-V single points on 2 structures in our DFT code, with a search for lower electronic states (149 atoms): 5,407 s on 16 vCPUs (Intel Xeon).", "r²SCAN+rVV10 force constants by finite differences in our DFT code, 3 runs (144 to 149 atoms): 927 to 3,593 s each on 16 vCPUs (AMD EPYC 9755, Intel Xeon).", "r²SCAN+rVV10 force constants by finite differences in our DFT code (5 atoms): 70 s on 8 vCPUs (AMD EPYC)."]}